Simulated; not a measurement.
{"formula": "YAlTeO6", "space_group": "P-31c", "property": "point defect", "of": {"defect": "Te vacancy"}, "method": {"name": "HSE06 supercell at one k-point, with the atoms held where r²SCAN left them after a search in PBEsol, and corrected for its size", "program": "VASP 6.6.1, with our DFT code for the band gap and the permittivities, and pydefect 0.10.1 for the correction"}, "notes": ["Charges from +4 to −6 were calculated, in a supercell of 72 atoms whose images lie 9.8 Å apart. There, at one mean-value k-point, away from Γ, VASP relaxed 91 defect structures with PBEsol, and then, with r²SCAN, the best at each charge that the defect held. A relaxation stops, often at its first step in the second functional, once it is predicted to gain under 4 meV more in the first or 8 meV in the second, and that gain is counted. One that runs out of steps may have up to 50 meV left. The size correction (after Kumagai and Oba) uses a static permittivity of 11.0 to 12.0 by axis.", "The remaining notes are on the crystal's structure and ground state.", "The gap in r²SCAN is typically 20 to 30% too narrow, by our tests."], "caution": "Some of these results are doubtful; see the notes after them.", "structure": {"cell": {"a": 5.017, "c": 9.79}, "sites": [["Y", "2b", 0, 0, 0], ["Al", "2c", "1/3", "2/3", 0.25], ["Te", "2d", "2/3", "1/3", 0.25], ["O", "12i", 0.002, 0.3666, 0.1421]], "relaxed_in": "r²SCAN", "starting_structure": "a calculated one from the Alexandria database"}, "values": {"stable_charges": null, "transition_levels": null}, "ground_state": {"method": "r²SCAN", "program": "our DFT code", "energy_above_hull_meV_per_atom": 0, "magnetic_order": "none"}, "notes_on_the_results": {"notes": ["VASP then ran HSE06 on twelve of the defect's structures and on the perfect cell, with the atoms held. Those are the states that were stable in r²SCAN or might become so, and the hybrid hasn't tested any other charge. The valence-band top is the perfect cell's highest level, moved by r²SCAN's step from its k-point to the true top, and the gap of 5.6 eV is HSE06's by our DFT code. These values leave out spin–orbit coupling, which hardly changes the ground state's gap.", "Its levels in HSE06 aren't settled, since not every run finished soundly.", "Counting from the valence-band top, the study from r²SCAN's energies, in the same gap, has (+4/+3) at 0.26 eV; (+3/+1) at 1.75 eV; (+1/0) at 2.30 eV; (0/−1) at 2.42 eV; (−1/−2) at 3.03 eV; (−2/−4) at 3.37 eV; (−4/−5) at 3.73 eV; (−5/−6) at 5.10 eV. Not all of that study's levels are settled.", "These further numbers aren't settled. By HSE06's own states, at +4, +3, +1, 0, −1, −2, −3, −4, −5 and −6, (+3/+1) lies 1.87 eV above the valence-band top, (+1/0) lies 1.98 eV above the valence-band top, (0/−2) lies 2.80 eV below the conduction-band bottom, (−2/−5) lies 1.89 eV below the conduction-band bottom and (−5/−6) lies 1.07 eV below the conduction-band bottom."], "on_the_method": {"known_error": "This sort of defect wasn't checked systematically, but donors' levels deeper than 0.1 eV were 0.3 eV from measured ones on average, and anion vacancies' 0.5 eV."}}, "run_times": {"this_property": ["Our DFT code, r²SCAN single point (18 atoms, 48 k-points): 6 s on 4 vCPUs (Intel Xeon 6975P-C).", "Our DFT code, HSE06 single point with band energies (18 atoms, 32 k-points, bands at 1 k-point): 27 s on 16 vCPUs (AMD EPYC).", "Our DFT code, r²SCAN single point with band energies (18 atoms, 108 k-points, bands at 4 k-points): 12 s on 4 vCPUs (Intel Xeon 6975P-C).", "Our DFT code, r²SCAN DFPT Γ-point phonons, permittivity and Born charges with their ground state (18 atoms, 48 k-points, further k-points of its own for the field's response): 51 s on 4 vCPUs (AMD EPYC 9R45).", "pydefect, finite-size charge corrections, 114 runs: 2 to 4 s each on 4 vCPUs, summing to 4.8 min.", "Its runs, timed or not, include those on the perfect crystal, and the semilocal search for the defect's structures."]}}